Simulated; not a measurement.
{"formula": "CuSO4", "space_group": "Pnma", "property": "magnetic ordering temperature, exchange couplings and magnons", "method": {"name": "r²SCAN fit to collinear orders' energies, with a classical Monte Carlo", "program": "The DFT code and UppASD 6.0.2", "known_error": "On insulators in our tests, it came within a quarter of the measured ordering temperature for 8 of 17, and was mostly too high."}, "notes": ["The couplings are from the energies of collinear orders, with the relaxed crystal held. 15 runs were made, in cells of up to 48 atoms. The k-meshes have 18 to 36 points.", "The Curie–Weiss temperature is much rougher than an ordering temperature, and can have the wrong sign where couplings compete.", "With the same couplings, quantum spins S would have mean-field and Curie–Weiss temperatures (S + 1)/S times as large as these classical ones.", "The remaining notes are on the crystal's structure and ground state.", "r²SCAN can choose the wrong magnetic order, or give one to a crystal that really has none."], "caution": "Some of these results are doubtful; see the notes after them.", "values": {"neel_temperature_K": null}, "structure": {"cell": {"a": 8.385, "b": 6.662, "c": 4.878}, "sites": [["Cu", "4a", 0, 0, 0], ["S", "4c", 0.1837, 0.25, 0.447], ["O", "4c", 0.1305, 0.25, 0.7304], ["O", "4c", 0.3662, 0.25, 0.4332], ["O", "8d", 0.1334, 0.0651, 0.3059]], "relaxed_in": "r²SCAN", "starting_structure": "a measured one from the Crystallography Open Database"}, "measured": ["The measured Weiss temperature is −77.5 K (quoted by Domański et al., arXiv:2306.14163, 2023).", "A measured Weiss temperature is the intercept of a fit, and depends on the range that is fitted and on the crystal field as well as on the exchange."], "ground_state": {"method": "r²SCAN", "program": "dft", "energy_above_hull_meV_per_atom": 0, "magnetic_order": "antiferromagnetic"}, "notes_on_the_results": {"notes": ["This fit gave KCuF₃ five times its measured temperature, so with spins on Cu none of the figures below is given as a value.", "They are fitted to E = −Σ J e·e over pairs of unit vectors, so a positive J favours parallel spins. There are 7 couplings, out to 6.7 Å, which take in those of longer bonds. Of the couplings, 2 are too small to tell from none, and taken as none. The fit misses the energies by 0.11 meV per spin, where those energies span 16 meV per spin. The spins are Cu 1.0 μB, by the orders' net moments.", "The chief couplings in meV, each with the first atom's number of such neighbours and how their spins lie: Cu–Cu −4.42 (2 at 3.33 Å, opposed), −0.10 (4 at 4.85 Å, parallel), +0.12 (2 at 4.88 Å, parallel), −2.31 (4 at 5.88 Å, opposed), +0.58 (4 at 5.91 Å, opposed).", "All of one atom's couplings add up to: Cu +15.6 meV. In such a sum each counts as positive where it favours this order. In the model, parallel spins lie 16 meV per spin above this order, with the structure held.", "In the model this order is stable against every small turn, so no spiral, canting or other order lies lower.", "In a classical Monte Carlo (UppASD) it orders at 37 K, against 60 K in mean field. The Curie–Weiss temperature is −62 K.", "Magnons, by UppASD's linear spin-wave theory without anisotropy: their band is 32 meV wide, and long waves travel at 16 km/s in the fastest direction and 2.1 in the slowest.", "The remaining notes are on the crystal's structure and ground state.", "Without a U, the gap in r²SCAN of a compound with moments on an open d shell can be several times too narrow."]}, "run_times": {"this_property": ["r²SCAN single point, 4 runs (24 atoms, 36 k-points, spin-polarised): 60 to 72 s each on 4 vCPUs (Intel Xeon), summing to 4.3 min.", "r²SCAN single point, 11 runs (48 atoms, spin-polarised): from 19 s (3×3×3 k-mesh) to 63 s (18 k-points) on 16 vCPUs, summing to 6.5 min.", "UppASD, classical Heisenberg Monte Carlo temperature scan with the model's ground state and spin waves (4 spins and 32 couplings per cell, supercells of some thousands of spins): 19 s on 16 vCPUs (Intel Xeon).", "Together these used 2.1 vCPU-hours."]}}